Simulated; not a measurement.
{"formula": "Sr2Pd2Sn", "space_group": "C2/c", "property": "Mössbauer parameters", "of": {"nucleus": "119Sn"}, "method": {"name": "r²SCAN", "program": "dft", "known_error": "In our tests its isomer shifts missed 27 measured ones by 0.12 mm/s on average, and its splittings were typically a quarter off, and too large for tin(II)."}, "notes": ["The parameters are for atoms at rest. Velocities are for the γ ray of 23.87 keV. The splitting has the sign of eQVzz, for the excited level's tabulated quadrupole moment Q of −132 mb (Stone, IAEA, INDC(NDS)-0833, 2021).", "The isomer shift is against CaSnO₃ or SnO₂, from the density at the nucleus by a straight line that is fitted to the measured shifts of 27 sites. How well it ranks similar crystals hasn't been tested.", "Spin–orbit coupling is left out, which can move the gradients at and beside Sn. In our tests it moved some heavy elements' by next to nothing, and Bi's in Bi₂Se₃ by over half."], "values": {"sites": {"Sn": {"isomer_shift_mm_per_s": 1.8, "quadrupole_splitting_mm_per_s": -0.1, "Vzz_1e21_V_per_m2": 1.07, "asymmetry": 0.7, "Vzz_axis": "at 51° to its shortest bond (to Pd)"}}}, "structure": {"cell": {"a": 10.329, "b": 5.981, "c": 8.492, "beta": 103.04}, "sites": [["Sr", "8f", 0.1492, 0.141, 0.1481], ["Pd", "8f", 0.131, 0.367, 0.4983], ["Sn", "4e", 0, 0.6332, 0.25]], "relaxed_in": "r²SCAN", "starting_structure": "a calculated one from the Open Quantum Materials Database"}, "ground_state": {"method": "r²SCAN", "program": "dft", "energy_above_hull_meV_per_atom": 26, "magnetic_order": "none"}, "notes_on_the_results": {"notes": ["By Löwdin's projections, Sn's valence shell holds 1.32 s and 2.96 p electrons, of which the p orbital along the axis of Vzz holds 0.98 electrons, and the two across it 0.99 each on average. These counts move charge from anions to cations, so they compare only between sites with like neighbours, and to about 0.03 electron. In our tests an imbalance of under 0.2 electron followed the gradient poorly. In a few test crystals an s electron was worth about +3.6 mm/s of shift, and a p electron −0.4.", "The remaining notes are on the crystal's structure and ground state.", "The crystal lies 26 meV per atom above another structure of this formula, one from our own calculations in space group Fdd2."]}, "run_times": {"this_property": ["r²SCAN single point with electric field gradients, 2 runs (10 atoms): 21 s (784 k-points) and 41 s (1,568 k-points) on 16 vCPUs (AMD EPYC).", "r²SCAN single point (10 atoms, 405 k-points): 18 s on 16 vCPUs (AMD EPYC).", "Together these used 21 vCPU-minutes."]}}